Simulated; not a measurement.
{"formula": "Ba2Au17", "space_group": "R-3m", "property": "relaxed structure and formation energy", "method": {"name": "r²SCAN", "program": "dft", "known_error": "On alloys and other crystals with few anions or none in our tests, it missed measured formation enthalpies by 0.05 eV per atom and volumes by 1.5% on average. Its competing phases and elements may have used any of our builds. Put on one zero, their energies agreed within 0.13 meV per atom in nine of ten, but about one magnetic run in fifty ended in another state."}, "notes": ["A learned potential took the relaxation's first steps, and DFT finished it. No distortion of lower symmetry was looked for, except any that an order of spins or orbitals brings, so the crystal may be unstable against one.", "The values with spin–orbit coupling rest on a further run, with no atom moved. All the others leave it out.", "The hull is built from a list of measured and predicted phases of these elements, in the same method. Most of those were relaxed by a learned potential and then loosely by DFT, which in a few left the potential's cell as it was.", "In our tests the cohesive energies of 22 transition metals missed by 0.4 eV per atom on average, and a compound carries its elements' errors in proportion.", "The states at the Fermi level are averaged over about 0.1 eV.", "A label such as Au1 counts that element's sites, in the structure's order.", "The formation energy is relative to bcc Ba and fcc Au.", "Our list of phases has no other structure of this formula, so none was compared."], "values": {"formation_energy_eV_per_atom": -0.313, "energy_above_hull_meV_per_atom": 0, "cohesive_energy_eV_per_atom": 3.59, "band_gap_eV": 0.0, "states_at_fermi_level_per_eV_per_atom": 0.18, "unenhanced_sommerfeld_coefficient_mJ_per_K2_per_mol_of_atoms": 0.43, "density_g_per_cm3": 15.52, "volume_Å3_per_atom": 20.41, "magnetic_order": "none", "formation_energy_with_spin_orbit_eV_per_atom": -0.309, "band_gap_with_spin_orbit_eV": 0.0, "states_at_fermi_level_with_spin_orbit_per_eV_per_atom": 0.19, "dimensions_of_bonding": 3, "is_polar": false, "nearest_neighbours_Å": {"Au–Au": 2.79, "Ba–Au": 3.38}, "neighbours": {"Ba": "19 Au at 3.38 to 3.73 Å", "Au1": "13 Au at 2.81 to 3.28 Å and 1 Ba at 3.38 Å", "Au2": "10 Au (4 at 2.79, 4 at 2.83 and 2 at 2.97 Å) and 2 Ba at 3.73 Å [icosahedron]", "Au3": "10 Au at 2.79 to 3.28 Å and 2 Ba at 3.41 Å", "Au4": "9 Au at 2.83 to 3.04 Å and 3 Ba (1 at 3.50, 1 at 3.64 and 1 at 3.70 Å) [distorted icosahedron]"}, "lowest_mixture_of_other_formulas": [{"formula": "BaAu13", "space_group": "Fm-3c", "share_of_atoms": 0.645, "formation_energy_eV_per_atom": -0.215, "structure_is_by_analogy": true}, {"formula": "BaAu5", "space_group": "P6/mmm", "share_of_atoms": 0.355, "formation_energy_eV_per_atom": -0.486, "structure_is_from": "the Materials Project"}], "energy_above_that_mixture_meV_per_atom": -2}, "structure": {"cell": {"a": 9.767, "c": 14.08}, "sites": [["Ba", "6c", 0, 0, 0.3401], ["Au", "6c", 0, 0, 0.1], ["Au", "9d", 0.5, 0, 0.5], ["Au", "18f", 0.3032, 0, 0], ["Au", "18h", 0.166, 0.834, 0.4886]], "relaxed_in": "r²SCAN", "before_relaxation": {"source": "a calculated one from the Alexandria database", "space_group": "R-3m", "cell": {"a": 9.849, "c": 14.332}, "sites": [["Ba", "6c", 0, 0, 0.3396], ["Au", "6c", 0, 0, 0.0991], ["Au", "9d", 0.5, 0, 0.5], ["Au", "18f", 0.3006, 0, 0], ["Au", "18h", 0.1659, 0.8341, 0.4877]]}}, "notes_on_the_results": {"notes": ["The relaxed crystal is itself among the listed phases, one from Alexandria.", "No lower state came from starting with parallel spins."]}, "run_times": {"relaxation_and_ground_state": ["The learned potential PET-MAD, first guess at the structure, which DFT may not use (19 atoms): 10 s on 4 vCPUs (AMD EPYC).", "r²SCAN single point, 4 runs (19 atoms): from 16 s (3×3×3 k-mesh, spin-polarised) to 2.5 min (108 k-points, spin-polarised, light settings) on 4 vCPUs, summing to 4.1 min.", "r²SCAN single point (19 atoms, 256 k-points): 3 s on one H100 GPU.", "r²SCAN relaxation, 2 runs (19 atoms): 10 s (108 k-points, 5 steps) and 17 s (256 k-points, 4 steps) on 16 vCPUs (AMD EPYC).", "r²SCAN single point with band energies (19 atoms, 112 k-points, bands at 101 k-points): 29 s on 16 vCPUs (AMD EPYC).", "r²SCAN single point with density of states (19 atoms, 50 k-points, 400-point k-mesh for the density of states): 27 s on 4 vCPUs (Intel Xeon 6975P-C).", "r²SCAN+SOC single point with density of states (19 atoms, 50 k-points, 400-point k-mesh for the density of states): 4 s on one H100 GPU.", "Together these used 34 vCPU-minutes and 7 s of an H100."]}}